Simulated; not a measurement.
{"formula": "RbBiBr4", "space_group": "C2/c", "property": "band gap under pressure", "method": {"name": "r²SCAN+rVV10, from cells of slightly less and more volume with the shape and atoms relaxed, at 0 K", "program": "dft", "known_error": "In our tests of r²SCAN on nine mostly stiff crystals without moments, the gap's dE/d ln V was on average 1.0 eV from the measured one and its dE/dP 7 meV per GPa, though a soft crystal's error per GPa can be many times that."}, "notes": ["The slopes leave out spin–orbit coupling, which can change them.", "The remaining notes are on the crystal's structure and ground state.", "Without spin–orbit coupling, the gap in r²SCAN+rVV10 of a compound of Pb, Bi or Po can be far wider than the real one, as it is in PbTe and Bi₂Te₃.", "With spin–orbit coupling a gap in r²SCAN+rVV10 is usually too narrow, so it needn't be nearer the real one than the gap without."], "caution": "Some of these results are doubtful; see the notes after them.", "values": {"gap_slope_with_pressure_meV_per_GPa": -301, "gap_slope_with_log_volume_eV": 2.56, "least_direct_gap_slope_with_log_volume_eV": 3.41, "hydrostatic_bulk_modulus_GPa": 8.5}, "structure": {"cell": {"a": 7.78, "b": 19.405, "c": 6.576, "beta": 107.85}, "sites": [["Rb", "4e", 0, 0.1859, 0.25], ["Bi", "4e", 0, 0.4295, 0.25], ["Br", "8f", 0.2231, 0.4518, 0.6809], ["Br", "8f", 0.2377, 0.33, 0.1946]], "relaxed_in": "r²SCAN+rVV10", "starting_structure": "a calculated one from the Alexandria database"}, "ground_state": {"method": "r²SCAN+rVV10", "program": "dft", "energy_above_hull_meV_per_atom": 40, "band_gap_eV": 3.6, "band_gap_with_spin_orbit_eV": 2.53, "magnetic_order": "none"}, "notes_on_the_results": {"notes": ["With 2% less and more volume (steps of 0.02 in ln V), and the shape and atoms relaxed, the pressure changes by +0.19 and −0.15 GPa, which is a bulk modulus of 8.5 GPa. Each 1% of volume changes a by 0.64%, b by −0.08% and c by 0.59%, and the angles too.", "The r²SCAN+rVV10 gap changes by −53 meV when squeezed and by +50 meV when stretched, so dE/d ln V is 2.56 eV and dE/dP is −301.1 meV per GPa.", "The least direct gap changes by −72 meV when squeezed and by +64 meV when stretched, so its dE/d ln V is 3.41 eV and its dE/dP is −400.8 meV per GPa.", "A small strain leads to a lower energy, so the structure may be unstable, and these results are for it with its symmetry kept.", "The remaining notes are on the crystal's structure and ground state.", "The crystal's relaxation moved far from the starting structure."]}, "run_times": {"this_property": ["r²SCAN+rVV10 relaxation in a fixed cell, 9 runs (12 atoms, 80 k-points): from 12 s (3 steps) to 35 s (5 steps) on 16 vCPUs (Intel Xeon), summing to 3.3 min.", "r²SCAN+rVV10 single point with band energies, 3 runs (12 atoms, 20 k-points): from 8 s to 10 s (both of those: bands at 42 k-points) on 16 vCPUs (Intel Xeon), summing to 27 s.", "Together these used 60 vCPU-minutes."]}}